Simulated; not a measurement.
{"formula": "Ca3(SO4)3·2H2O", "space_group": "C2", "property": "refractive index and optical absorption", "method": {"name": "r²SCAN by independent particles, moved to HSE06's gap, without excitons, local fields, phonons or spin–orbit coupling", "program": "dft", "known_error": "In our tests on 54 crystals with direct gaps over 1.2 eV, it missed the refractive index measured below the gap by 3% on average, while Abbe numbers were about a quarter too high, and absorption near the edge was often only half the measured."}, "notes": ["The onsets share the error of HSE06's gap. In our tests on 19 crystals other than halides to which it gave over 6 eV, HSE06 missed the measured gap, mostly an edge of absorption, by 0.65 eV on average, and was usually too narrow.", "The remaining notes are on the crystal's structure and ground state.", "The gap in r²SCAN is typically 20 to 30% too narrow, by our tests."], "values": {"refractive_index_at_long_wavelengths": 1.61, "electronic_permittivity": 2.59, "refractive_index_at_589_nm": 1.62, "refractive_index_at_589_nm_by_polarisation": {"at 9° from a": 1.61, "along b": 1.61, "nearly perpendicular to the ab plane": 1.64}, "birefringence_at_long_wavelengths": 0.024, "birefringence_at_589_nm": 0.025, "abbe_number": 81, "onset_of_direct_absorption_at_1_per_μm_eV": 8.5, "onset_above_band_gap_eV": 0.62, "onset_of_direct_absorption_at_10_per_μm_eV": 9.08, "direct_absorption_at_589_nm_per_μm": 0, "efficiency_of_an_ideal_solar_cell_0.5_μm_thick_by_direct_absorption_percent": 0.0}, "structure": {"cell": {"a": 11.903, "b": 6.993, "c": 6.344, "beta": 90.98}, "sites": [["Ca", "2a", 0, 0, 0], ["Ca", "4c", 0.2181, 0.6662, 0.3273], ["H", "4c", 0.008, 0.3829, 0.324], ["H", "4c", 0.0127, 0.5591, 0.8133], ["S", "2b", 0, 0.011, 0.5], ["S", "4c", 0.2234, 0.6744, 0.826], ["O", "4c", 0.0465, 0.4873, 0.2567], ["O", "4c", 0.0642, 0.8922, 0.352], ["O", "4c", 0.0745, 0.1334, 0.6327], ["O", "4c", 0.1244, 0.7289, 0.9535], ["O", "4c", 0.1822, 0.1472, 0.0216], ["O", "4c", 0.2006, 0.4985, 0.7049], ["O", "4c", 0.2468, 0.8262, 0.6714]], "relaxed_in": "r²SCAN", "starting_structure": "a calculated one from the Open Quantum Materials Database"}, "ground_state": {"method": "r²SCAN", "program": "dft", "energy_above_hull_meV_per_atom": 17, "magnetic_order": "none"}, "notes_on_the_results": {"notes": ["Every transition is moved up by 1.20 eV, which makes the least direct gap 7.88 eV, as in HSE06. That is also its band gap.", "The transition across r²SCAN's least direct gap, at Γ, is weak: its Kane energy 2|p|²/m is 0.06 eV, as a mean over polarisations. The first transition at that point whose mean Kane energy is 1 eV or more lies 1.51 eV higher.", "Direct absorption that is under 1 per μm, but can still matter in a thick piece, begins at the least direct gap of 7.88 eV.", "Some polarisation reaches 1 per μm at 8.25 eV, and at 8.63 eV all of them do, a spread of 0.38 eV. The first polarisation lies at 10° from c and the last nearly perpendicular to the bc plane, 87° apart.", "Up to 15 eV, the mean ε₂, smoothed by 0.1 eV, has peaks of 3.0 at 9.9 eV and 4.3 at 12.1 eV."]}, "run_times": {"this_property": ["HSE06 single point with band energies (24 atoms, 3×3×3 k-mesh, bands at 5 k-points): 14 s on 16 vCPUs (AMD EPYC).", "r²SCAN single point with independent-particle optics (24 atoms, 72 k-points, 36-point k-mesh for the optics, 153 bands, k·p interpolation between the k-points): 3.1 min on 4 vCPUs (Intel Xeon).", "r²SCAN single point with independent-particle optics (24 atoms, 72 k-points, 1 k-point for the optics, 63 empty bands): 80 s on 4 vCPUs (Intel Xeon).", "Together these used 22 vCPU-minutes."]}}